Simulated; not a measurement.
{"formula": "KV2TeO8", "space_group": "C2/m", "property": "magnetic ground state among collinear orders", "method": {"name": "r²SCAN", "program": "dft", "known_error": "On oxides and halides that come out as metals without a U in our tests, it told rightly whether a magnet has a net moment or is an antiferromagnet in 25 of 44, and gave moments to 32 of 38 that have no magnetic order. Its competing phases and elements may have used any of our builds. Put on one zero, their energies agreed within 0.13 meV per atom in nine of ten, but about one magnetic run in fifty ended in another state."}, "notes": ["The values leave out spin–orbit coupling."], "values": {"magnetic_order": "none", "kind_of_order_is_decided_in_this_method": true, "net_moment_μB_per_formula_unit": 0.0}, "structure": {"cell": {"a": 8.708, "b": 5.711, "c": 7.771, "beta": 94.2}, "sites": [["K", "2a", 0, 0, 0], ["V", "4i", 0.3752, 0, 0.7074], ["Te", "2c", 0, 0, 0.5], ["O", "4i", 0.2272, 0, 0.5427], ["O", "4i", 0.3102, 0, 0.8958], ["O", "8j", 0.0152, 0.242, 0.3165]], "relaxed_in": "r²SCAN", "starting_structure": "a calculated one from the Alexandria database"}, "ground_state": {"method": "r²SCAN", "program": "dft", "energy_above_hull_meV_per_atom": 53}, "notes_on_the_results": {"notes": ["No lower state came from starting with parallel or opposed spins.", "The ground state's Fermi level lies about 0.3 eV above a gap of about 2.3 eV, with 1 electron between them for every 12 atoms, and about 0.6 eV below a gap of about 0.4 eV, with 1 hole between them for every 12 atoms."]}}